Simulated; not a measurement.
{"formula": "Y6PdCu5", "space_group": "Cmmm", "property": "electric field gradients and quadrupole couplings", "method": {"name": "r²SCAN", "program": "dft", "known_error": "In our tests on 74 crystals, 83 quadrupole couplings of various elements lay typically 10% from the measured ones, and within 25% four times in five, though small ones can be far off."}, "caution": "Some of these results are doubtful; see the notes after them.", "values": {"sites": null}, "structure": {"cell": {"a": 4.906, "b": 14.72, "c": 6.946}, "sites": [["Y", "4k", 0, 0, 0.2507], ["Y", "8n", 0, 0.333, 0.2509], ["Pd", "2b", 0.5, 0, 0], ["Cu", "2c", 0.5, 0, 0.5], ["Cu", "4i", 0, 0.1695, 0], ["Cu", "4j", 0, 0.1649, 0.5]], "relaxed_in": "r²SCAN", "starting_structure": "a calculated one from the Alexandria database"}, "ground_state": {"method": "r²SCAN", "program": "dft", "energy_above_hull_meV_per_atom": 26, "magnetic_order": "none"}, "notes_on_the_results": {"notes": ["The gradients are for atoms at rest. Vzz is the tensor's principal value of largest size, in 10²¹ V/m², and η its asymmetry. C_Q is the size of eQVzz/h, for ⁶³Cu, which has spin 3/2 and Q = −220 mb (Stone, IAEA, INDC(NDS)-0833, 2021). A site's number counts its element's sites in the structure's order. None is given as a value, since a gradient at Cu didn't settle.", "At Cu1, Vzz = +0.80 along c and η = 0.30, so ⁶³Cu has C_Q = 4.26 MHz and its NQR line at 2.16 MHz. A coarser mesh of k-points changes it by 17%.", "At Cu2, Vzz = −0.36 along c and η = 0.87, so ⁶³Cu has C_Q = 1.90 MHz and its NQR line at 1.06 MHz. A coarser mesh of k-points changes it by 13%.", "The gradient at Cu3 didn't settle, since its Vzz of about −0.13 changes by 0.08 on a coarser mesh of k-points.", "By Löwdin's projections, Cu1's d orbitals hold 9.70 electrons, and dxy + dx²−y² − (dxz + dyz)/2 − dz² is 0.00, with z along the axis of Vzz; Cu2's d orbitals hold 9.71 electrons, and dxy + dx²−y² − (dxz + dyz)/2 − dz² is 0.00, with z along the axis of Vzz. These counts move charge from anions to cations, so they compare only between sites with like neighbours, and to about 0.03 electron. A positive imbalance makes Vzz more positive, but uneven p orbitals, which aren't counted, often outweigh it.", "Vzz at other sites: Y1 +1.02, Y2 −0.49 (with η = 0.88, so of unsure sign), Pd +0.71. Vzz at Pd is unsure, since it changes much with the k-points.", "At another element's site that isn't called unsure, a coarser mesh of k-points may change the gradient by up to a quarter, or by 0.04 × 10²¹ V/m² where it is small."]}, "run_times": {"this_property": ["r²SCAN single point with electric field gradients, 2 runs (12 atoms): 17 s (360 k-points) and 26 s (756 k-points) on 16 vCPUs (AMD EPYC).", "r²SCAN single point (12 atoms, 360 k-points): 22 s on 16 vCPUs (AMD EPYC).", "Together these used 17 vCPU-minutes."]}}